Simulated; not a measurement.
{"formula": "Mg5Rh2", "space_group": "P6_3/mmc", "property": "plasma frequency and Fermi velocity", "method": {"name": "r²SCAN", "program": "The DFT code and BoltzTraP2 26.3.1", "known_error": "In our tests on 28 metals, its plasma frequencies missed the measured ones by 13% in the median and were mostly too high, most of all in the magnets Fe and FeSn, at 1.7 and 2.6 times the measured."}, "notes": ["BoltzTraP2 interpolated the bands from 1632 irreducible k-points. The sums over the Fermi surface are at 300 K, without spin–orbit coupling. The plasma frequency is Drude's, unscreened. All electrons are taken to have one mean free path λ, which isn't calculated. Correlations that make electrons heavier are left out."], "values": {"plasma_frequency_eV": 3.8, "rms_fermi_velocity_1e5_m_per_s": 5.47, "resistivity_times_mean_free_path_1e-16_ohm_m2": 20.7, "lowest_plasma_frequency_eV": 3.09, "highest_plasma_frequency_eV": 4.93, "resistivity_times_mean_free_path_along_best_axis_1e-16_ohm_m2": 13.7, "resistivity_times_mean_free_path_along_worst_axis_1e-16_ohm_m2": 27.7}, "structure": {"cell": {"a": 8.567, "c": 7.968}, "sites": [["Mg", "2a", 0, 0, 0], ["Mg", "6h", 0.5405, 0.081, 0.25], ["Mg", "12k", 0.1911, 0.3822, 0.0643], ["Rh", "2c", "1/3", "2/3", 0.25], ["Rh", "6h", 0.8782, 0.7564, 0.25]], "relaxed_in": "r²SCAN", "starting_structure": "a measured one from the Crystallography Open Database"}, "ground_state": {"method": "r²SCAN", "program": "dft", "energy_above_hull_meV_per_atom": 8, "magnetic_order": "none"}, "notes_on_the_results": {"notes": ["The plasma frequency is 3.09 eV in the ab plane and 4.93 along c, with a root mean square of 3.80. On their own k-mesh, these sums have 0.33 states per eV and atom at the Fermi level.", "The resistivity times λ is 27.7 × 10⁻¹⁶ Ω m² in the ab plane and 13.7 along c, with a harmonic mean of 20.7."]}, "run_times": {"this_property": ["r²SCAN single point with band energies, 13 runs (28 atoms, 5×5×5 k-mesh): from 14 s (bands at 28 k-points) to 1.8 min (bands at 624 k-points) on 16 vCPUs (AMD EPYC), summing to 14 min.", "BoltzTraP2, band interpolation and Boltzmann transport, 6 runs (28 atoms): from 3 s (10 bands, 28 irreducible k-points) to 24 s (9 bands, 1,632 irreducible k-points) on 4 vCPUs (AMD EPYC), summing to 47 s.", "Together these used 3.8 vCPU-hours."]}}